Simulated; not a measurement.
{"formula": "Sr4LaMn5O13", "space_group": "P2/m", "property": "relaxed structure and formation energy", "method": {"name": "r²SCAN+U (U = 1.7 eV on Mn)", "program": "dft", "known_error": "On oxides and halides with a U in our tests, it missed measured formation enthalpies by 0.03 eV per atom and volumes by 1% on average. Its competing phases and elements may have used any of our builds. Put on one zero, their energies agreed within 0.13 meV per atom in nine of ten, but about one magnetic run in fifty ended in another state."}, "notes": ["The hull is built from a list of measured and predicted phases of these elements, in the same method. Most of those were relaxed by a learned potential and then loosely by DFT, which in a few left the potential's cell as it was.", "The energies of the metals with a U, and of O₂, F₂ and Cl₂, each have a shift that is fitted to measured formation enthalpies.", "A label such as Sr1 counts that element's sites, in the structure's order.", "The formation energy is relative to fcc Sr (ferromagnetic in r²SCAN, unlike the real metal; the moments lower that metal by about 8 meV per Sr atom), double hcp La, Mn's fitted energy and O₂'s fitted energy.", "Its gap is called direct or indirect in the zone of the magnetic cell, which is twice as large as the crystal's primitive cell and folds its bands.", "In our tests on oxides, the gap in r²SCAN with a U missed measured ones by 0.5 eV on average, and was about as often too wide as too narrow.", "r²SCAN+U can choose the wrong magnetic order, or give one to a crystal that really has none.", "With a U, an order of the d orbitals can distort a crystal far more than it really does."], "caution": "Some of these results are doubtful; see the notes after them.", "values": {"formation_energy_eV_per_atom": -2.684, "energy_above_hull_meV_per_atom": 14, "band_gap_eV": 1.29, "gap_is_direct": false, "least_direct_gap_eV": 1.4, "density_g_per_cm3": 5.62, "volume_Å3_per_atom": 12.48, "magnetic_order": "antiferromagnetic", "kind_of_order_is_decided_in_this_method": false, "net_moment_μB_per_formula_unit": 0.0, "dimensions_of_bonding": 3, "is_polar": false, "nearest_neighbours_Å": {"Mn–O": 1.87, "Sr–O": 2.54, "La–O": 2.66}, "neighbours": {"Sr1 and Sr2": "10 O at 2.54 to 2.95 Å", "La": "12 O at 2.66 to 2.94 Å [LaO₁₂ cuboctahedron]", "Mn1": "6 O (2 at 1.90, 2 at 1.94 and 2 at 2.17 Å) [MnO₆ octahedron, uneven bonds]", "Mn2 and Mn3": "5 O at 1.87 to 2.07 Å [MnO₅ square pyramid]", "O1 and O6": "2 Mn at 1.90 to 1.94 Å (165 to 180° apart) and 4 Sr at 2.60 to 2.78 Å", "O2 and O3": "2 Mn at 1.91 Å (169 to 171° apart), 3 Sr at 2.62 to 2.95 Å and 1 La at 2.82 to 2.94 Å", "O4 and O5": "2 Mn at 1.88 to 2.07 Å (174 to 179° apart), 2 Sr at 2.67 to 2.71 Å and 2 La at 2.66 to 2.77 Å", "O7": "2 Mn at 1.87 and 2.17 Å (163° apart) and 4 Sr (2 at 2.54 and 2 at 2.76 Å)"}, "shortest_distances_of_other_pairs_Å": {"Sr–Mn": 3.23, "La–Mn": 3.38, "Mn–Mn": 3.61, "Sr–Sr": 3.64, "Sr–La": 3.78, "La–La": 3.81}, "lowest_mixture_of_other_formulas": [{"formula": "Sr2Mn2O5", "space_group": "Pbam", "share_of_atoms": 0.783, "formation_energy_eV_per_atom": -2.611, "structure_is_from": "the Materials Project"}, {"formula": "LaMnO3", "space_group": "Pnma", "share_of_atoms": 0.217, "formation_energy_eV_per_atom": -3.01, "structure_is_from": "the Materials Project"}], "energy_above_that_mixture_meV_per_atom": 14}, "structure": {"cell": {"a": 8.631, "b": 3.81, "c": 8.735, "beta": 91.47}, "sites": [["Sr", "2m", 0.2242, 0, 0.6221], ["Sr", "2m", 0.381, 0, 0.2228], ["La", "1a", 0, 0, 0], ["Mn", "1h", 0.5, 0.5, 0.5], ["Mn", "2n", 0.0945, 0.5, 0.312], ["Mn", "2n", 0.3086, 0.5, 0.912], ["O", "1g", 0.5, 0, 0.5], ["O", "2m", 0.0811, 0, 0.3288], ["O", "2m", 0.3171, 0, 0.9279], ["O", "2n", 0.0982, 0.5, 0.7937], ["O", "2n", 0.1937, 0.5, 0.0991], ["O", "2n", 0.2842, 0.5, 0.4307], ["O", "2n", 0.4275, 0.5, 0.7362]], "relaxed_in": "r²SCAN+U (U = 1.7 eV on Mn)", "before_relaxation": {"source": "a calculated one from the Materials Project", "space_group": "P4_2/m", "cell": {"a": 8.786, "c": 7.881}, "sites": [["Sr", "8k", 0.2212, 0.388, 0.2487], ["La", "2e", 0, 0, 0.25], ["Mn", "2b", 0.5, 0.5, 0], ["Mn", "4j", 0.0963, 0.6951, 0], ["Mn", "4j", 0.2988, 0.1027, 0], ["O", "2f", 0.5, 0.5, 0.25], ["O", "4j", 0.1079, 0.2314, 0], ["O", "4j", 0.1763, 0.9174, 0], ["O", "4j", 0.2812, 0.5748, 0], ["O", "4j", 0.4337, 0.2729, 0], ["O", "8k", 0.0833, 0.6865, 0.2509]]}}, "notes_on_the_results": {"notes": ["DFT reaches this structure both by itself and after a learned potential has taken the relaxation's first steps. No distortion of lower symmetry was looked for, except any that an order of spins or orbitals brings, so the crystal may be unstable against one.", "The crystal's relaxation began in space group P4_2/m with 46 atoms in the primitive cell, and didn't keep that symmetry.", "Through its 10 O, each Sr shares faces with 4 Sr, 1 La and 4 Mn, edges with 1 Sr and 4 Mn, and corners with 7 Sr and 3 La. Through its 12 O, La shares faces with 4 Sr, 2 La and 8 Mn, and corners with 12 Sr. Through its 6 O, Mn1 shares faces with 8 Sr, and corners with 6 Mn (Mn–O–Mn 163 to 180°). Through their 5 O, Mn2 and Mn3 each share faces with 2 Sr and 2 La, edges with 4 Sr, and corners with 5 Mn (Mn–O–Mn 163 to 179°).", "No other structure of this formula was found to lie lower.", "Against the structure on which the magnetic orders were first compared, the lowest one's relaxation strains the crystal by up to 1.5% and shifts atoms by up to 0.10 Å.", "The magnetic order is in doubt, since the runs that ranked the orders may have filled the orbitals differently.", "Occupations of the d shells' natural orbitals, out of 1 for each spin, with U = 1.7 eV on Mn: Mn1, majority 0.99 × 3, 0.95, 0.42 and minority 0.25, 0.16, 0.12, 0.10, 0.09; Mn2, majority 1.00, 0.99 × 2, 0.94, 0.47 and minority 0.25, 0.14, 0.12, 0.10 × 2; Mn3, majority 1.00, 0.99 × 2, 0.93, 0.50 and minority 0.25, 0.14, 0.12, 0.10, 0.09.", "The electrons with a U may settle in several states, and this is the lowest that a search found in this cell. The orbitals with a U have less symmetry than the starting structure, and the atoms were free to follow."]}, "run_times": {"relaxation_and_ground_state": ["The learned potential PET-OMat, first guess at the structure, which DFT may not use (46 atoms): 13 s on 4 vCPUs (AMD EPYC).", "r²SCAN+U single point, 90 runs (spin-polarised): from 8 s (46 atoms, 3×3×3 k-mesh) to 2.6 min (46 atoms, 36 k-points, light settings) on 16 vCPUs, summing to 91 min.", "r²SCAN+U search for the lowest filling of the orbitals, 3 runs (46 atoms, 4 k-points, spin-polarised, light settings): 1.9 to 9.4 min each on 4 vCPUs (Intel Xeon), summing to 14 min.", "r²SCAN+U search for the lowest filling of the orbitals (92 atoms, 2 k-points, spin-polarised, light settings): 46 s on 16 vCPUs (Intel Xeon).", "r²SCAN+U relaxation, 11 runs (spin-polarised): from 23 s (46 atoms, 36 k-points, 6 steps) to 7.1 min (46 atoms, 72 k-points, 11 steps) on 16 vCPUs, summing to 30 min.", "r²SCAN+U single point with band energies, 3 runs (46 atoms, 75 k-points, spin-polarised): from 67 s (bands at 11 k-points) to 4.9 min (bands at 65 k-points) on 16 vCPUs (Intel Xeon), summing to 7.5 min.", "Together these used 35 vCPU-hours."]}}